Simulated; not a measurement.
{"series": "Knocking an atom off a bare surface, along the normal (class: silicon nitride)", "what_changes": "the material, its face and the atom", "about": "These values are gathered from the members' own records, and the series may have further members that aren't given here. A pair of members is compared in the methods that have both. The methods disagree on it if two put it in opposite orders, each by more than any stated margin, and it's otherwise too close to tell if one is within that margin. Signs are counted likewise. A percentage is null where the mean size is within the margin. Agreement between methods doesn't show that they're right.", "quantities": [{"quantity": "the least kick that takes it off, in eV", "methods_and_checks": ["Molecular dynamics in r²SCAN in VASP, on few k-points, with each threshold found to within 3%. Where surfaces are compared, each has one site, chosen for its few bonds to the host, and beside a foreign atom if any is. It needn't be the easiest site. A group's atoms all get the same velocity, and the threshold for a recoil of just one of them could be quite different. A sample was searched again in other functionals. Three thresholds in r²SCAN were checked against electron-beam damage. A threshold's largest part is the energy to free an atom, which was checked by 24 elements' cohesive energies, without zero-point or spin–orbit terms. In r²SCAN those are a mean of 0.36 eV (6%) off, and the differences between elements 0.51 eV (25%), of which 94% have the right sign. The three thresholds meet the marks that were set beforehand, and those differences miss theirs, of 20%. Neither check has a surface of this sort, so it's unchecked."], "members": [{"member": "a rearranged form of bare β-Si₃N₄(0001): N from atom 109, with 2 bonds to Si", "r²SCAN": 8.59}, {"member": "a rearranged form of bare β-Si₃N₄(0001): Si from atom 106, with 3 bonds to N", "note": "SiN leaves. After a weaker kick it comes back while moving fast sideways, and might then bounce off. Its own record lists doubts.", "r²SCAN": 17.4}, {"member": "bare β-Si₃N₄(10-10): N from atom 72, with 2 bonds to Si", "r²SCAN": 9.72}, {"member": "bare β-Si₃N₄(10-10): Si from atom 78, with 3 bonds to N", "r²SCAN": 14.0, "PBEsol": 14.0, "RPBE": 12.3}]}, {"quantity": "the frozen removal energy, in eV", "methods_and_checks": ["In VASP, on few k-points. The energy to take the kicked atoms far away with every atom frozen, theirs and the slab's, as single points on the r²SCAN structure. The slab and the free atoms are each neutral, and each the lowest that a few starting spins led to. The other methods start from r²SCAN's electronic states, and only rVV10 has long-range dispersion. Nothing relaxes, so it's more than a desorption energy. It can't be measured."], "members": [{"member": "a rearranged form of bare β-Si₃N₄(0001): N from atom 109, with 2 bonds to Si", "r²SCAN": 7.46, "r²SCAN+rVV10": 7.54, "PBEsol": 8.0, "RPBE": 7.21, "HSE06": 7.47}, {"member": "a rearranged form of bare β-Si₃N₄(0001): Si from atom 106, with 3 bonds to N", "note": "Its own record lists doubts.", "r²SCAN": 13.12, "r²SCAN+rVV10": 13.3, "PBEsol": 13.82, "RPBE": 12.21, "HSE06": 13.29}, {"member": "bare β-Si₃N₄(10-10): N from atom 72, with 2 bonds to Si", "r²SCAN": 7.93, "r²SCAN+rVV10": 8.01, "PBEsol": 8.28, "RPBE": 7.47, "HSE06": 7.94}, {"member": "bare β-Si₃N₄(10-10): Si from atom 78, with 3 bonds to N", "r²SCAN": 13.45, "r²SCAN+rVV10": 13.63, "PBEsol": 13.89, "RPBE": 12.27, "HSE06": 13.97}], "agreement": {"margin": 0.1, "all methods": {"on_each_member's_sign": {"agree": 4, "disagree": 0}, "on_each_pair's_order": {"agree": 5, "disagree": 0, "too_close_to_tell": 1}}, "r²SCAN+rVV10 against r²SCAN": {"on_each_member's_sign": {"agree": 4, "disagree": 0}, "on_each_pair's_order": {"agree": 6, "disagree": 0}, "mean_difference": 0.13, "mean_absolute_difference_as_percent_of_the_mean_size": 1.2, "mean_absolute_difference_in_changes_between_members_as_percent_of_their_mean_size": 1.7}, "PBEsol against r²SCAN": {"on_each_member's_sign": {"agree": 4, "disagree": 0}, "on_each_pair's_order": {"agree": 5, "disagree": 0, "too_close_to_tell": 1}, "mean_difference": 0.508, "mean_absolute_difference_as_percent_of_the_mean_size": 4.8, "mean_absolute_difference_in_changes_between_members_as_percent_of_their_mean_size": 5.0}, "RPBE against r²SCAN": {"on_each_member's_sign": {"agree": 4, "disagree": 0}, "on_each_pair's_order": {"agree": 5, "disagree": 0, "too_close_to_tell": 1}, "mean_difference": -0.7, "mean_absolute_difference_as_percent_of_the_mean_size": 6.7, "mean_absolute_difference_in_changes_between_members_as_percent_of_their_mean_size": 14.0}, "HSE06 against r²SCAN": {"on_each_member's_sign": {"agree": 4, "disagree": 0}, "on_each_pair's_order": {"agree": 6, "disagree": 0}, "mean_difference": 0.178, "mean_absolute_difference_as_percent_of_the_mean_size": 1.7, "mean_absolute_difference_in_changes_between_members_as_percent_of_their_mean_size": 7.3}}}]}